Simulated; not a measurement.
{"formula": "V3Cr2Fe", "space_group": "P4/mmm", "property": "orbital make-up of the electronic states", "method": {"name": "r²SCAN, with Löwdin's projections of the states", "program": "our DFT code", "known_error": "In our tests on 61 crystals, our DFT code and VASP agreed within 0.05 eV on a centre and 1 point on a share nine times in ten, but another choice of orbitals often changes a share by 10 to 60% of itself, and typically moves a centre by 0.1 eV, or by 0.3 for an early metal's d and 0.7 for a metal's p."}, "notes": ["Our DFT code projects the states on free atoms' orbitals, made orthogonal by Löwdin's method, and our own script averages over energy, so counts and shares are approximate.", "A shell's centre is the mean energy of the middle 80% of its filled states, over all its element's atoms, and its marks are the means around their 10% and 90% points. Its count includes its share of the bonds, so a formally empty shell has one too.", "Energies are from the Fermi level, and states are counted down to −12 eV, or −17 for V 3d and Cr 3d. A shell may have gaps between its marks, so its centre is a mean and needn't be a level. Weight in a distant band can pull a mark far out, and the centre too.", "Densities of states are of both spins, and are converged to about 5%, except beside narrow peaks and in dips. Those at the Fermi level are averaged over about 0.1 eV, so beside a steep edge they take in its tail.", "The rest of the states lies in shells that aren't named, such as most elements' outer s, or in no orbital, as between the atoms. Most metals' empty p shells aren't projected on, so their neighbours' counts and shares take in part of that weight.", "The remaining notes are on the crystal's structure and ground state.", "r²SCAN can give a metal moments that are too large, or that the real one lacks, and can choose the wrong order."], "values": {"filled_shells": {"V 3d": {"electrons_per_atom": 3.9, "centre_eV": -1.82, "lower_mark_eV": -3.5, "upper_mark_eV": -0.5}, "Cr 3d": {"electrons_per_atom": 5.2, "centre_eV": -1.7, "lower_mark_eV": -3.3, "upper_mark_eV": -0.6}, "Fe 3d": {"electrons_per_atom": 6.8, "centre_eV": -2.75, "lower_mark_eV": -4.1, "upper_mark_eV": -1.1}}, "states_at_the_fermi_level_per_eV_per_atom": 0.45, "mean_states_per_eV_per_atom_in_ranges_from_the_fermi_level": {"−1.5 to 0 eV": 1.36, "−0.3 to 0 eV": 0.61, "0 to 0.3 eV": 0.43, "0 to 1.5 eV": 0.73}, "shares_at_the_fermi_level_percent": {"V 3d": 48, "Cr 3d": 22, "Fe 3d": 8, "the rest": 22}, "states_at_the_fermi_level_per_eV_per_atom_of_its_element": {"V 3d": 0.43, "Cr 3d": 0.29, "Fe 3d": 0.21}}, "structure": {"cell": {"a": 2.948, "c": 8.744}, "sites": [["V", "1a", 0, 0, 0], ["V", "2g", 0, 0, 0.3338], ["Cr", "2h", 0.5, 0.5, 0.1693], ["Fe", "1d", 0.5, 0.5, 0.5]], "relaxed_in": "r²SCAN", "starting_structure": "a calculated one from the Alexandria database"}, "ground_state": {"method": "r²SCAN", "program": "our DFT code", "energy_above_hull_meV_per_atom": 0, "magnetic_order": "ferrimagnetic"}, "notes_on_the_results": {"notes": ["Within 1.5 eV of the Fermi level the density of states, per eV and atom and averaged over about 0.1 eV, is highest (1.82) at −0.90 eV. Within 1.5 eV of the Fermi level it is lowest (0.42) at +0.10 eV."]}, "run_times": {"this_property": ["Our DFT code, r²SCAN single point with density of states (6 atoms, 576 k-points, 3,872-point k-mesh for the density of states, spin-polarised): 25 s on 16 vCPUs (AMD EPYC)."]}}